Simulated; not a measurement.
{"formula": "Y7Rh3", "space_group": "P6_3mc", "property": "surface energy and work function", "of": {"face": "(1 0 -1 1)", "terminations": ["2 Y, with 2 Y at 0.08 Å and Y at 0.21 Å beneath it as cut", "Rh, with 3 Y at 0.36 Å beneath it as cut"]}, "method": {"name": "r²SCAN on a slab", "program": "dft"}, "notes": ["The cut breaks 12.6 Y–Rh (2.86 to 3.48 Å) and 11.6 Y–Y (3.42 to 3.67 Å) bonds per nm², for the two new faces together.", "The slab's two sides differ, so its energy and stress are their means, and any pair of numbers is in the order of the terminations.", "The slab is bare and stoichiometric. A learned potential (PET-OMat) chose its cut and starting positions, from which r²SCAN relaxed it, with its middle held.", "The remaining notes are on the crystal's structure and ground state.", "A real form can lie above another if it is made at high pressure or temperature. DFT can also misrank two forms, as r²SCAN puts rutile above anatase, and hcp Co above bcc."], "caution": "Some of these results are doubtful; see the notes after them.", "values": {"mean_surface_energy_J_per_m2": null, "work_function_eV": null}, "structure": {"cell": {"a": 9.823, "c": 6.229}, "sites": [["Y", "2b", "1/3", "2/3", 0], ["Y", "6c", 0.1246, 0.8754, 0.2037], ["Y", "6c", 0.4582, 0.5418, 0.5208], ["Rh", "6c", 0.1892, 0.8108, 0.7798]], "relaxed_in": "r²SCAN", "starting_structure": "a calculated one from the Materials Project", "slab": {"atoms": 60, "thickness_A": 15.1, "surface_cell": {"a": 9.82, "b": 11.63, "gamma": 65.0}}}, "ground_state": {"method": "r²SCAN", "program": "dft", "energy_above_hull_meV_per_atom": 6, "magnetic_order": "ferromagnetic"}, "notes_on_the_results": {"notes": ["More than 3.5 Å below the face, neighbouring atoms move 0.5 Å against each other as the slab relaxes, so it may no longer be a piece of this crystal. So its figures are unreliable, and none is given as a value.", "The remaining notes are on the crystal's structure and ground state.", "The crystal lies 6 meV per atom above another structure of this formula, one built by analogy with a form of Pr₇Ru₃, in space group Pnma.", "DFT often gives a metal weak moments that the real one lacks, so this one's may not be real."], "on_the_method": {"known_error": "None applies, since it gives no value."}}, "run_times": {"this_property": ["The learned potential PET-OMat, first guess at the structure, which DFT may not use (20 atoms): 8 s on 4 vCPUs (AMD EPYC).", "The learned potential PET-OMat, screening and relaxations of candidate slabs, 3 runs (at most 96 atoms): from 59 s (1 face) to 6.2 min (11 faces) on 16 vCPUs (AMD EPYC), summing to 8.9 min.", "r²SCAN relaxation in a fixed cell, 3 runs (spin-polarised, cell with vacuum): from 9 s (40 atoms, 16 k-points, 5 steps) to 23 s (60 atoms, 16 k-points, 6 steps) on one H100 GPU, summing to 46 s.", "r²SCAN single point, 3 runs (spin-polarised): from 3.7 min (20 atoms, 432 k-points) to 8.1 min (40 atoms, 54 k-points, cell with vacuum) on 16 vCPUs, summing to 18 min.", "r²SCAN single point, 2 runs (spin-polarised): 8 s (40 atoms, 36 k-points, cell with vacuum) and 13 s (20 atoms, 468 k-points) on one H100 GPU.", "r²SCAN single point (60 atoms, 36 k-points, spin-polarised, cell with vacuum): 7.5 min on 32 vCPUs (AMD EPYC).", "r²SCAN relaxation in a fixed cell (80 atoms, 12 k-points, spin-polarised, cell with vacuum, 6 steps): 13 min on 32 vCPUs (AMD EPYC).", "r²SCAN relaxation in a fixed cell (60 atoms, 16 k-points, spin-polarised, cell with vacuum, 6 steps): 14 min on 16 vCPUs (AMD EPYC).", "r²SCAN single point, 3 runs (spin-polarised): from 4.3 min (40 atoms, 264 k-points) to 24 min (80 atoms, 24 k-points, cell with vacuum) on 16 vCPUs (AMD EPYC), summing to 46 min.", "Together these used 34 vCPU-hours and 67 s of an H100.", "These runs were for 5 cuts of its faces together."]}}